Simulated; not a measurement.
{"material": "amorphous SiO₂/largely crystalline HfO₂ with an oxide layer of 75% Al and 25% Ti", "family": "dipole layers between amorphous silica and largely crystalline hafnia", "design": {"dopant": "Al", "codopant": "Ti", "share": 25}, "added_cations_1e14_per_cm2": {"Al": 5.44, "Ti": 1.81}, "method": "Learned potentials made this structure. NEP89 quenched the two films, and PET-MAD relaxed them, and then, with every mass set to 25 u, melted the middle of the stack at 5000 K, held it at 3200 K for 4.5 ps, cooled it to 1400 K in 9 ps and then to 100 K, and relaxed it. r²SCAN at 500 eV (PAW, Γ point, dipole correction) then relaxed it for up to 12 steps, towards 0.12 eV/Å. Atoms tagged 0 stayed where the potentials put them, and those tagged 2 moved as one body. The undoped stacks' and crystalline oxides' values were calculated beforehand in the DFT code, with the same PAW files. A threshold shift is the vacuum step of a blank, which is the same stack with a layer of HfO₂, less this stack's.", "check_against_measurements": "This method missed its check: for six elements, differences between mean shifts were 0.32 V off, where 0.25 was allowed and predicting no change gives 0.44. That supports a large change's direction, and not its size. The other quantities are unchecked. Measured with Al alone, in other stacks: +40 mV for each 10¹⁴/cm² (Suarez-Segovia et al., IEEE Electron Device Letters), and +0.12 V for 0.56 nm of its oxide (Zheng et al., IEEE Transactions on Electron Devices, 2022). Measured with Ti alone, in other stacks: about +0.25 V for 1 nm of its oxide (Maeng et al., Applied Physics Letters 96, 082905, 2010).", "limits": "There is no silicon channel, gate metal or fixed charge, and the layer was put at the interface by hand. The potentials have no explicit long-range electrostatics. PET-MAD's energies favour large dipoles more than r²SCAN's do, so it probably exaggerates differences between layers. The slab's free faces can set its gap. The melt's height is fixed by an assumed volume for each oxide, which the added thickness mostly repeats.", "note": "This is one small glass. Its step scatters from glass to glass by 0.6 to 1.2 V, depending on the layer, so only the mean of many is a prediction. A state's shares are as the DFT code divides it among the atoms, and another division would give other shares.", "zero_of_the_shifts": "The blank only adds HfO₂ to HfO₂, which should shift nothing, yet its vacuum step lies 0.26 ± 0.05 V from that of the stack with no layer, for an unknown cause. So the zero of these shifts is unsure by about that much, and those from the blank were mostly more negative than the measured ones.", "threshold_shift_of_all_cells_V": {"mean": 0.167, "standard_error": 0.069, "cells": 128, "mean_from_the_stack_with_no_layer": 0.431}, "r2SCAN": {"vacuum_step_hafnia_less_silica_eV": -1.946, "slab_gap_eV": 3.128, "highest_filled_state_shares": {"O": 0.95, "Si": 0.0, "Hf": 0.04, "Al": 0.0, "Ti": 0.0}, "lowest_empty_state_shares": {"O": 0.21, "Si": 0.0, "Hf": 0.04, "Al": 0.01, "Ti": 0.75}, "threshold_shift_V": 1.172, "largest_force_left_eV_per_angstrom": 0.076, "dopants": {"Al": {"effective_coordination_number": 4.04, "oxygen_bond_angstrom": 1.794, "share_of_its_oxygens_on_Si": 0.35, "share_of_its_oxygens_on_Hf": 0.5}, "Ti": {"effective_coordination_number": 4.27, "oxygen_bond_angstrom": 1.866, "share_of_its_oxygens_on_Si": 0.44, "share_of_its_oxygens_on_Hf": 0.56}}, "Si_O_Si_bridges": 40, "oxygens_on_one_Si": 16, "O_O_bonds": 0}, "structure_from_the_learned_potentials": {"cell_angstrom": [10.5, 10.5, 29.0], "elements": "O O O O O O Si O O O O Si O Si O O O O O O Si Si O O O Si O O Si Si O O Si O O O Si Si O O O Si O Si O Si O O O O O Si Si Si O O Si Si O Si O Si O Si O O O Si O O O Si O O O Hf O O O Hf Hf Hf O O O Hf Hf O O O O O O O O O O O Hf O O Hf O Hf O Hf O O Hf Hf O O Hf O O Hf Hf Hf O O O O O Hf Hf Hf O O O O O O Hf O O O Hf Hf O O Hf Hf O O O O O Al Al Ti O O Al Al O O O Ti O O O Al O O Al", "tags": "100011010110110101000100011010111101001101001011100110001101101100100010121122221211212212122221111112212112212121122112222121111212211211122212111111111111111111111", "positions_angstrom": [[2.117, 6.479, 14.791], [0.661, 9.747, 8.372], [6.392, 0.08, 6.107], [7.056, 6.276, 7.997], [9.453, 6.398, 12.315], [6.567, 4.382, 9.815], [3.548, 4.322, 8.618], [2.24, 0.485, 13.727], [1.014, 5.761, 5.749], [2.029, 8.034, 9.521], [5.932, 8.59, 12.933], [2.032, 4.522, 6.048], [4.547, 6.716, 11.771], [6.566, 9.076, 10.083], [0.21, 8.219, 6.254], [8.661, 1.929, 9.607], [8.786, 9.761, 7.096], [3.51, 5.29, 9.907], [6.623, 9.384, 8.521], [3.448, 2.837, 9.266], [7.683, 5.137, 8.927], [4.679, 8.304, 11.967], [4.848, 4.446, 7.649], [6.923, 8.059, 6.171], [3.56, 4.6, 5.396], [0.66, 7.11, 9.54], [4.884, 4.052, 11.763], [0.083, 6.417, 8.16], [1.815, 9.684, 9.554], [8.781, 2.547, 8.121], [5.029, 9.102, 10.591], [0.849, 5.796, 10.519], [1.969, 9.8, 12.643], [3.326, 8.908, 12.569], [0.452, 0.403, 5.993], [2.722, 5.055, 12.636], [10.4, 6.648, 6.55], [6.131, 1.59, 6.674], [9.999, 8.059, 10.132], [9.84, 6.862, 15.259], [1.228, 3.154, 5.599], [2.854, 5.12, 14.271], [7.602, 1.926, 7.233], [0.953, 1.858, 6.56], [8.948, 4.411, 14.464], [5.069, 4.354, 6.042], [8.786, 5.577, 10.122], [7.565, 10.173, 10.727], [5.823, 8.394, 15.49], [2.431, 1.623, 7.169], [10.278, 2.245, 7.614], [10.04, 5.267, 11.317], [7.831, 1.238, 10.826], [3.51, 1.493, 8.362], [5.62, 2.829, 5.722], [5.017, 1.381, 7.828], [6.826, 8.321, 14.237], [6.299, 3.577, 11.206], [8.871, 6.285, 6.064], [3.864, 5.288, 11.501], [8.681, 1.466, 12.177], [7.275, 6.494, 6.405], [7.423, 3.832, 12.359], [8.575, 5.941, 14.952], [2.263, 4.556, 7.66], [8.531, 4.134, 7.989], [7.141, 7.659, 10.547], [10.399, 9.663, 6.926], [6.222, 5.468, 5.65], [3.064, 0.186, 9.171], [1.5, 10.141, 11.105], [7.186, 9.444, 6.986], [10.082, 9.884, 16.098], [3.952, 10.251, 23.592], [3.752, 1.23, 19.963], [9.294, 8.003, 19.415], [9.188, 2.604, 21.59], [7.448, 7.811, 23.546], [7.454, 10.254, 23.595], [5.699, 3.852, 23.174], [0.298, 5.396, 18.214], [7.451, 1.193, 22.069], [9.552, 1.708, 17.606], [5.825, 5.214, 19.007], [3.949, 2.558, 23.541], [2.176, 7.957, 19.461], [3.954, 6.438, 22.068], [9.201, 0.074, 21.781], [6.146, 9.12, 18.283], [3.948, 5.001, 23.6], [7.788, 3.456, 18.354], [2.194, 2.598, 21.589], [0.454, 4.998, 23.604], [9.196, 7.852, 21.589], [5.703, 0.075, 21.777], [3.876, 3.8, 19.861], [2.53, 9.151, 15.94], [7.314, 0.574, 16.516], [2.334, 2.422, 19.571], [7.555, 7.056, 19.932], [2.102, 3.793, 17.964], [5.704, 9.103, 23.167], [5.697, 2.601, 21.586], [0.945, 7.997, 15.058], [7.449, 5.003, 23.604], [8.506, 3.234, 16.305], [4.401, 0.483, 15.96], [0.444, 2.556, 23.545], [9.198, 3.853, 23.179], [5.718, 7.326, 19.257], [5.703, 5.322, 21.784], [3.861, 6.646, 19.971], [7.451, 6.441, 22.074], [7.743, 5.346, 16.283], [10.463, 4.082, 19.616], [2.205, 9.1, 23.167], [0.455, 6.435, 22.072], [9.238, 2.54, 19.471], [3.637, 8.89, 18.614], [2.21, 7.847, 21.582], [7.444, 2.56, 23.547], [3.958, 7.809, 23.54], [9.202, 5.326, 21.792], [4.478, 8.943, 16.785], [3.951, 1.189, 22.067], [3.689, 5.175, 18.42], [8.759, 9.862, 18.598], [7.474, 1.374, 19.912], [0.506, 1.377, 19.822], [0.459, 7.806, 23.539], [4.668, 3.826, 17.266], [2.202, 5.32, 21.782], [9.202, 9.104, 23.172], [0.675, 9.166, 18.804], [10.4, 4.048, 16.693], [0.452, 10.247, 23.598], [5.713, 5.036, 16.121], [5.841, 3.115, 19.353], [0.422, 6.78, 20.002], [2.199, 0.072, 21.778], [0.45, 1.188, 22.072], [2.2, 3.852, 23.174], [4.445, 5.242, 14.677], [5.704, 7.85, 21.582], [6.378, 1.988, 10.894], [7.394, 6.769, 14.194], [0.84, 8.837, 13.339], [8.725, 7.309, 10.996], [1.462, 3.156, 16.391], [10.384, 0.048, 17.744], [10.158, 3.803, 11.934], [6.485, 3.064, 15.704], [2.641, 0.412, 15.435], [8.597, 0.166, 15.3], [1.651, 1.388, 16.583], [2.05, 6.457, 18.041], [4.825, 6.738, 17.319], [8.894, 3.039, 13.061], [8.01, 9.399, 14.298], [2.225, 3.822, 15.0], [5.742, 1.518, 18.138], [7.084, 0.185, 18.374], [9.453, 6.789, 17.926], [8.969, 1.864, 14.8], [5.767, 1.564, 16.375]]}, "structure_after_r2SCAN": {"cell_angstrom": [10.5, 10.5, 29.0], "elements": "O O O O O O Si O O O O Si O Si O O O O O O Si Si O O O Si O O Si Si O O Si O O O Si Si O O O Si O Si O Si O O O O O Si Si Si O O Si Si O Si O Si O Si O O O Si O O O Si O O O Hf O O O Hf Hf Hf O O O Hf Hf O O O O O O O O O O O Hf O O Hf O Hf O Hf O O Hf Hf O O Hf O O Hf Hf Hf O O O O O Hf Hf Hf O O O O O O Hf O O O Hf Hf O O Hf Hf O O O O O Al Al Ti O O Al Al O O O Ti O O O Al O O Al", "tags": "100011010110110101000100011010111101001101001011100110001101101100100010121122221211212212122221111112212112212121122112222121111212211211122212111111111111111111111", "positions_angstrom": [[1.945, 6.751, 14.621], [0.661, 9.747, 8.372], [6.392, 0.08, 6.107], [7.056, 6.276, 7.997], [9.414, 6.467, 12.307], [6.518, 4.425, 9.777], [3.548, 4.322, 8.618], [2.062, 0.708, 13.608], [1.014, 5.761, 5.749], [1.988, 8.08, 9.585], [5.706, 8.837, 12.892], [2.032, 4.522, 6.048], [4.414, 6.856, 11.758], [6.493, 9.125, 10.084], [0.21, 8.219, 6.254], [8.613, 1.964, 9.618], [8.786, 9.761, 7.096], [3.493, 5.348, 9.86], [6.623, 9.384, 8.521], [3.448, 2.837, 9.266], [7.683, 5.137, 8.927], [4.504, 8.453, 11.898], [4.848, 4.446, 7.649], [6.923, 8.059, 6.171], [3.56, 4.6, 5.396], [0.62, 7.152, 9.536], [4.821, 4.188, 11.759], [0.083, 6.417, 8.16], [1.788, 9.728, 9.545], [8.781, 2.547, 8.121], [4.928, 9.162, 10.502], [0.812, 5.846, 10.52], [1.805, 9.992, 12.562], [3.14, 9.069, 12.472], [0.452, 0.403, 5.993], [2.599, 5.183, 12.542], [10.4, 6.648, 6.55], [6.131, 1.59, 6.674], [9.923, 8.078, 10.09], [9.66, 7.074, 15.208], [1.228, 3.154, 5.599], [2.671, 5.368, 14.158], [7.602, 1.926, 7.233], [0.953, 1.858, 6.56], [8.759, 4.63, 14.367], [5.069, 4.354, 6.042], [8.743, 5.61, 10.134], [7.444, 10.254, 10.746], [5.65, 8.573, 15.438], [2.431, 1.623, 7.169], [10.278, 2.245, 7.614], [10.007, 5.329, 11.314], [7.734, 1.313, 10.824], [3.51, 1.493, 8.362], [5.62, 2.829, 5.722], [5.017, 1.381, 7.828], [6.633, 8.555, 14.158], [6.212, 3.669, 11.176], [8.871, 6.285, 6.064], [3.79, 5.408, 11.456], [8.561, 1.569, 12.186], [7.275, 6.494, 6.405], [7.358, 3.968, 12.285], [8.399, 6.175, 14.802], [2.263, 4.556, 7.66], [8.531, 4.134, 7.989], [7.065, 7.726, 10.608], [10.399, 9.663, 6.926], [6.222, 5.468, 5.65], [3.064, 0.186, 9.171], [1.355, 10.293, 11.022], [7.186, 9.444, 6.986], [9.835, 10.181, 16.043], [3.588, 10.566, 23.451], [3.387, 1.534, 19.81], [8.943, 8.3, 19.29], [8.824, 2.919, 21.449], [7.084, 8.126, 23.405], [7.09, 10.568, 23.453], [5.335, 4.167, 23.033], [-0.039, 5.72, 18.067], [7.086, 1.508, 21.928], [9.25, 2.024, 17.497], [5.5, 5.551, 18.917], [3.585, 2.873, 23.4], [1.851, 8.265, 19.317], [3.59, 6.753, 21.927], [8.837, 0.389, 21.639], [5.85, 9.434, 18.154], [3.584, 5.316, 23.459], [7.462, 3.779, 18.224], [1.83, 2.913, 21.448], [0.09, 5.312, 23.463], [8.832, 8.167, 21.448], [5.339, 0.39, 21.636], [3.53, 4.112, 19.722], [2.284, 9.432, 15.845], [7.05, 0.855, 16.399], [1.988, 2.74, 19.422], [7.194, 7.406, 19.811], [1.802, 4.128, 17.826], [5.339, 9.418, 23.025], [5.333, 2.916, 21.445], [0.756, 8.226, 14.977], [7.085, 5.317, 23.463], [8.239, 3.504, 16.179], [4.164, 0.736, 15.808], [0.08, 2.87, 23.404], [8.834, 4.167, 23.038], [5.352, 7.654, 19.146], [5.338, 5.637, 21.643], [3.484, 6.922, 19.84], [7.087, 6.756, 21.933], [7.517, 5.62, 16.131], [10.159, 4.384, 19.467], [1.841, 9.415, 23.026], [0.091, 6.75, 21.93], [8.897, 2.87, 19.344], [3.397, 9.1, 18.494], [1.846, 8.162, 21.441], [7.079, 2.874, 23.406], [3.594, 8.123, 23.399], [8.838, 5.64, 21.651], [4.244, 9.209, 16.647], [3.587, 1.504, 21.926], [3.357, 5.498, 18.277], [8.436, 10.168, 18.494], [7.144, 1.664, 19.77], [0.154, 1.676, 19.689], [0.095, 8.121, 23.397], [4.435, 4.131, 17.209], [1.838, 5.635, 21.64], [8.838, 9.419, 23.031], [0.355, 9.48, 18.734], [10.122, 4.327, 16.577], [0.088, 10.562, 23.456], [5.493, 5.332, 16.048], [5.48, 3.441, 19.162], [0.088, 7.077, 19.858], [1.835, 0.387, 21.637], [0.086, 1.502, 21.93], [1.836, 4.166, 23.033], [4.244, 5.513, 14.601], [5.34, 8.165, 21.441], [6.286, 2.076, 10.893], [7.255, 7.032, 14.025], [0.649, 9.069, 13.276], [8.658, 7.356, 10.988], [1.186, 3.456, 16.27], [10.05, 0.349, 17.698], [10.122, 3.869, 11.941], [6.222, 3.346, 15.587], [2.399, 0.692, 15.325], [8.363, 0.418, 15.225], [1.43, 1.707, 16.448], [1.699, 6.794, 17.864], [4.502, 7.02, 17.195], [8.797, 3.163, 13.013], [7.79, 9.656, 14.228], [1.999, 4.116, 14.916], [5.428, 1.811, 17.979], [6.767, 0.501, 18.25], [9.086, 7.089, 17.816], [8.772, 2.102, 14.746], [5.515, 1.833, 16.22]]}, "run_times": ["melt and quench of 2 cells with the learned potential PET-MAD, 64 runs (165 atoms): 2,324 to 6,083 s each on 4 vCPUs (AMD EPYC, Intel Xeon).", "r²SCAN relaxation, 128 runs (165 atoms): 109 to 715 s each on 16 vCPUs (AMD EPYC, Intel Xeon).", "HSE06 single point, 4 runs (165 atoms): 461 to 932 s each on 16 vCPUs (AMD EPYC, Intel Xeon)."]}